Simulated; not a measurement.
{"formula": "NdRhSi3", "space_group": "I4mm", "property": "surface energy and work function", "of": {"face": "(0 0 1)", "terminations": ["Nd, with Si at 0.84 Å beneath it as cut", "Rh, with 2 Si at 1.06 Å beneath it as cut"]}, "method": {"name": "r²SCAN on a slab", "program": "our DFT code", "known_error": "In our r²SCAN tests, work functions were 0.2 eV too low on average and up to 0.7 (37 faces of 16 crystals), and five elements' mean surface energies within 21% of measurement; compounds' are untested."}, "notes": ["The surface stress is rough: in our test on one face of a metal, it went from 0.8 to 1.9 N/m with the mesh and the thickness.", "The cut breaks 22.4 Nd–Rh (3.35 Å), 22.4 Nd–Si (3.34 Å) and 5.6 Rh–Si (2.36 Å) bonds per nm², for the two new faces together.", "The slab's two sides differ, so its energy and stress are their means, and any pair of numbers is in the order of the terminations.", "The slab is bare and stoichiometric. A learned potential (PET-OMat) chose its cut and starting positions, from which r²SCAN relaxed it, with its middle held. A reconstruction may have been missed, and no other thickness was tried.", "The remaining notes are on the crystal's structure and ground state.", "Nd is calculated as trivalent, with its 4f electrons held in the core, so their moment and levels are left out. Its PAW file is pslibrary's, regenerated with an added f projector that was set by agreement with VASP."], "values": {"mean_surface_energy_J_per_m2": 1.71, "work_function_eV": [2.72, 4.5], "mean_tensile_surface_stress_averaged_over_directions_N_per_m": 0.9, "outer_atoms_move_out_from_slab_middle_A": [{"Nd": -0.17}, {"Rh": -0.07}]}, "structure": {"cell": {"a": 4.226, "c": 9.814}, "sites": [["Nd", "2a", 0, 0, 0], ["Rh", "2a", 0, 0, 0.3448], ["Si", "2a", 0, 0, 0.5856], ["Si", "4b", 0, 0.5, 0.2366]], "relaxed_in": "r²SCAN", "starting_structure": "a calculated one from the Materials Project", "slab": {"atoms": 15, "thickness_A": 14.7, "surface_cell": {"a": 4.23, "b": 4.23, "gamma": 90.0}}}, "ground_state": {"method": "r²SCAN", "program": "our DFT code", "energy_above_hull_meV_per_atom": 0, "magnetic_order_without_4f_moments": "none"}, "run_times": {"this_property": ["The learned potential PET-OMat, first guess at the structure, which DFT may not use (5 atoms): 8 s on 4 vCPUs (AMD EPYC).", "The learned potential PET-OMat, screening and relaxations of candidate slabs, 3 runs (at most 112 atoms): from 36 s (1 face) to 2.1 min (12 faces) on 16 vCPUs (AMD EPYC), summing to 3.4 min.", "Our DFT code, r²SCAN relaxation in a fixed cell, 4 runs (cell with vacuum): from 17 s (15 atoms, 81 k-points, 5 steps) to 82 s (40 atoms, 35 k-points, 5 steps) on 16 vCPUs (AMD EPYC), summing to 2.8 min.", "Our DFT code, r²SCAN single point, 5 runs: from 31 s (5 atoms, 2,418 k-points) to 1.8 min (40 atoms, 70 k-points, cell with vacuum) on 16 vCPUs (AMD EPYC), summing to 4.2 min.", "Our DFT code, r²SCAN single point, 3 runs: from 34 s (15 atoms, 169 k-points, cell with vacuum) to 55 s (5 atoms, 2,873 k-points) on 4 vCPUs (AMD EPYC), summing to 2.2 min.", "Together these used 2.9 vCPU-hours.", "These runs were for 4 cuts of its faces together."]}}